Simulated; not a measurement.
{"formula": "Rb2YOsO6", "space_group": "Fm-3m", "property": "magnetic ground state among collinear orders", "method": {"name": "r²SCAN", "program": "dft", "known_error": "On oxides and halides that come out as metals without a U in our tests, it told rightly whether a magnet has a net moment or is an antiferromagnet in 25 of 44, and gave moments to 32 of 38 that have no magnetic order. Its competing phases and elements may have used any of our builds. Put on one zero, their energies agreed within 0.13 meV per atom in nine of ten, but about one magnetic run in fifty ended in another state."}, "notes": ["The moments are spins alone, and a site's is that within a sphere whose radius is about 0.4 of its atom's shortest bond.", "The values with spin–orbit coupling rest on a further run, with no atom moved and the spins started along c. All the others leave it out.", "Without a U, r²SCAN can turn an insulating oxide or halide with moments into a metal.", "r²SCAN can give a metal moments that are too large, or that the real one lacks, and can choose the wrong order."], "caution": "Some of these results are doubtful; see the notes after them.", "values": {"magnetic_order": "antiferromagnetic", "kind_of_order_is_decided_in_this_method": false, "net_moment_μB_per_formula_unit": 0.0, "site_moments_μB": {"Os": [0.28, -0.28]}, "with_spin_orbit": {"sizes_of_spin_moments_μB": {"Os": 0.23}}, "without_it_on_the_same_k_points": {"sizes_of_spin_moments_μB": {"Os": 0.27}}, "list_of_orders": [{"order": "the ground state's order (spins opposed in half of the Os–Os pairs at 5.88 Å)", "energy_meV_per_magnetic_atom": -2.2}, {"order": "parallel spins (0.4 μB on Os)", "energy_meV_per_magnetic_atom": 0}, {"order": "no moments", "energy_meV_per_magnetic_atom": 5.1}]}, "structure": {"cell": {"a": 8.313}, "sites": [["Rb", "8c", 0.25, 0.25, 0.25], ["Y", "4a", 0, 0, 0], ["Os", "4b", 0.5, 0.5, 0.5], ["O", "24e", 0.273, 0, 0]], "relaxed_in": "r²SCAN", "starting_structure": "a calculated one from the Open Quantum Materials Database"}, "ground_state": {"method": "r²SCAN", "program": "dft", "energy_above_hull_meV_per_atom": 20}, "notes_on_the_results": {"notes": ["By their coarse meshes of k-points, the list's energies can be several meV off.", "The magnetic order is undecided, since the lowest states are too close to rank with confidence. One of them has a net moment of 0.7 μB per formula unit, and the values are for another. Spins are opposed in half of the Os–Os pairs at 5.88 Å and in all at 8.31 Å. The spins form alternating (111) layers, 4.8 Å apart.", "This is the lowest state found from eight collinear starts. The list's distances and energies, per Os, are from rougher runs with fewer k-points, on the structure relaxed from parallel spins. With the full k-points, and relaxed only where that promised a gain, this state lies 1.5 meV per Os below parallel spins. Relaxing this order promised next to no gain, so its structure is the one to which the parallel start relaxed."]}}